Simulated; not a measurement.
{"formula": "Sr4HfTi3O12", "space_group": "Cmmm", "property": "Seebeck coefficient against doping and temperature", "of": {"carriers": "electrons"}, "method": {"name": "Boltzmann equation at a constant relaxation time, on HSE06's bands with spin–orbit coupling, as our own script fitted them to its levels and r²SCAN's", "program": "The DFT code and BoltzTraP2 26.3.1", "known_error": "In our only tests with gaps over 1 eV in r²SCAN, on three oxides and TiCoSb, whose gaps reach 2.2 eV, it fell short of all 14 measured coefficients, typically by a third."}, "notes": ["BoltzTraP2 interpolated the bands from 255 k-points that symmetry leaves distinct, and misses further points near the edges by about 2 meV.", "Each mass is that of one parabolic band with as many electrons and the same conductivity or Seebeck coefficient.", "While one sign of carrier conducts, the coefficient depends on how the relaxation time changes with energy, and not on its length. The second set of values has scattering in proportion to the density of states, which in doped crystals missed measurements by more, nearly always falling short, and sometimes had the wrong sign.", "Doping only moves the Fermi level in the static crystal's bands, which is crude at 10²¹ per cm³. Phonon drag and polarons are left out, and whether the crystal can be so doped or so heated isn't calculated.", "The remaining notes are on the crystal's structure and ground state.", "The gap in r²SCAN is typically 20 to 30% too narrow, by our tests."], "caution": "Some of these results are doubtful; see the notes after them.", "structure": {"cell": {"a": 7.921, "b": 15.817, "c": 3.978}, "sites": [["Sr", "8p", 0.2419, 0.1278, 0], ["Hf", "2c", 0.5, 0, 0.5], ["Ti", "2d", 0, 0, 0.5], ["Ti", "4j", 0, 0.2493, 0.5], ["O", "2a", 0, 0, 0], ["O", "2b", 0.5, 0, 0], ["O", "4f", 0.25, 0.25, 0.5], ["O", "4h", 0.2417, 0, 0.5], ["O", "4i", 0, 0.2466, 0], ["O", "4j", 0, 0.1249, 0.5], ["O", "4j", 0, 0.3696, 0.5]], "relaxed_in": "r²SCAN", "starting_structure": "a calculated one from the Materials Project"}, "values": {"net_doping_per_cm3": [1e+18, 1e+19, 1e+20, 1e+21], "seebeck_coefficient_microvolt_per_K": {"300 K": [-524, -325, -131, -40], "600 K": [-588, -390, -194, -77], "900 K": [-640, -442, -248, -111]}, "seebeck_coefficient_with_scattering_by_density_of_states_microvolt_per_K": {"300 K": [-512, -315, -126, 18], "600 K": [-570, -372, -173, 8], "900 K": [-599, -401, -201, -21]}, "seebeck_coefficient_by_axis_microvolt_per_K": {"a": {"300 K": [-524, -325, -131, -22], "600 K": [-585, -387, -190, -53], "900 K": [-628, -430, -234, -90]}, "b": {"300 K": [-458, -266, -155, -132], "600 K": [-971, -774, -572, -182], "900 K": [-917, -717, -504, -204]}, "c": {"300 K": [-524, -326, -131, -35], "600 K": [-588, -389, -193, -71], "900 K": [-636, -438, -244, -104]}}, "conductivity_over_relaxation_time_1e18_per_ohm_m_s": {"300 K": [0.042, 0.42, 4.1, 32], "600 K": [0.04, 0.4, 3.9, 32], "900 K": [0.038, 0.38, 3.7, 31]}, "conductivity_over_relaxation_time_by_axis_1e18_per_ohm_m_s": {"a": {"300 K": [0.063, 0.63, 6.2, 40], "600 K": [0.06, 0.6, 5.9, 39], "900 K": [0.055, 0.55, 5.3, 37]}, "b": {"300 K": [0.00014, 0.0013, 0.0076, 10], "600 K": [0.00062, 0.0064, 0.087, 11], "900 K": [0.0029, 0.029, 0.35, 12]}, "c": {"300 K": [0.062, 0.61, 6.1, 46], "600 K": [0.059, 0.59, 5.8, 45], "900 K": [0.055, 0.55, 5.4, 43]}}, "fermi_level_above_the_conduction_band_bottom_eV": {"300 K": [-0.1, -0.04, 0.04, 0.32], "600 K": [-0.24, -0.12, 0.02, 0.3], "900 K": [-0.41, -0.23, -0.03, 0.27]}, "conductivity_mass_in_electron_masses": {"300 K": [0.68, 0.68, 0.69, 0.88], "600 K": [0.71, 0.71, 0.72, 0.89], "900 K": [0.75, 0.75, 0.76, 0.92]}, "seebeck_mass_in_electron_masses": {"300 K": [1.3, 1.2, 1.1, 1.3], "600 K": [1.0, 1.0, 0.99, 1.3], "900 K": [1.0, 1.0, 1.0, 1.4]}, "highest_power_factor_over_relaxation_time_1e10_W_per_m_K2_s": {"300 K": 7.4, "600 K": 19, "900 K": 38}, "doping_at_that_power_factor_per_cm3": {"300 K": 7e+19, "600 K": 1e+21, "900 K": 1e+21}, "seebeck_coefficient_at_that_power_factor_microvolt_per_K": {"300 K": -166, "600 K": -77, "900 K": -111}, "with_a_coefficient_of_at_least_100_microvolt_per_K": {"highest_power_factor_over_relaxation_time_1e10_W_per_m_K2_s": {"600 K": 15}, "doping_at_that_power_factor_per_cm3": {"600 K": 1e+20}, "seebeck_coefficient_at_that_power_factor_microvolt_per_K": {"600 K": -164}}, "gap_of_these_bands_eV": 3.39}, "ground_state": {"method": "r²SCAN", "program": "dft", "energy_above_hull_meV_per_atom": 22, "magnetic_order": "none"}, "notes_on_the_results": {"notes": ["The bands are r²SCAN's, corrected by a fit to HSE06's own levels at 41 k-points. Near the edges the fit misses a point that is left out of it by about 2 meV, on average.", "The bands have a gap of 3.39 eV, against a gap of 2.29 eV in r²SCAN with spin–orbit coupling.", "Within 0.3 eV of their bottom, the conduction bands have minima at Γ (one valley), at Γ (one valley, 0.24 eV higher) and at Γ (one valley, 0.28 eV higher).", "The values without an axis are for grains of all orientations side by side. It can conduct under 5% as well along b as it does at best, so the coefficient there is of little use.", "The highest power factor is sought among the dopings of 10¹⁷ to 10²¹ per cm³ that give the coefficient the carriers' own sign, and leave the Fermi level within 0.5 eV of the gap. At 600 and 900 K it is still rising at one of those limits. At 600 K its coefficient is under 100 μV/K in size, so the carriers' own conduction of heat would leave a poor thermoelectric."]}, "run_times": {"this_property": ["r²SCAN+SOC single point with band energies, 7 runs (20 atoms, 32 k-points): from 17 s (bands at 11 k-points) to 75 s (bands at 71 k-points) on 16 vCPUs (Intel Xeon), summing to 6.3 min.", "Gaussian-process model of a hybrid's correction to the bands, 3 runs: 2 s each on 4 vCPUs (Intel Xeon), summing to 6 s.", "HSE06+SOC single point with band energies, 5 runs (20 atoms, 32 k-points, bands at 6 k-points, light settings): 78 s to 2.2 min each on 32 vCPUs (Intel Xeon), summing to 8.2 min.", "BoltzTraP2, band interpolation and Boltzmann transport (20 atoms, 16 bands, 255 irreducible k-points): 5 s on 4 vCPUs (Intel Xeon).", "BoltzTraP2, band interpolation and search for valleys (20 atoms, 16 bands, 255 irreducible k-points): 3 s on 4 vCPUs (Intel Xeon).", "Together these used 6.1 vCPU-hours."]}}